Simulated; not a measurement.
{"formula": "CeCoC2", "space_group": "Cc", "property": "magnetic ground state among collinear orders", "method": {"name": "r²SCAN", "program": "dft", "known_error": "On compounds of Ce, Yb and the actinides in our tests, it told rightly whether a magnet has a net moment or is an antiferromagnet in 29 of 41, and gave moments to 30 of 43 that have no magnetic order."}, "notes": ["The moments are spins alone, and a site's is that within a sphere whose radius is about 0.4 of its atom's shortest bond.", "r²SCAN leaves the 4f electron of trivalent Ce at the Fermi level, which can make an insulator a metal. A partly filled 4f shell has several states in r²SCAN, and a calculation can end in one that is up to 0.1 eV per atom above the lowest.", "r²SCAN can give a metal moments that are too large, or that the real one lacks, and can choose the wrong order.", "The moment on Ce is the spin alone, without the orbital moment, which opposes the spin and is usually larger."], "caution": "Some of these results are doubtful; see the notes after them.", "structure": {"cell": {"a": 5.321, "b": 5.326, "c": 7.349, "beta": 101.09}, "sites": [["Ce", "4a", 0, 0.067, 0], ["Co", "4a", 0.0552, 0.4302, 0.6947], ["C", "4a", 0.327, 0.1817, 0.7732], ["C", "4a", 0.4811, 0.0758, 0.9266]], "relaxed_in": "r²SCAN", "starting_structure": "a calculated one from the Materials Project"}, "values": {"magnetic_order": "antiferromagnetic", "kind_of_order_is_decided_in_this_method": false, "net_moment_μB_per_formula_unit": 0.0, "site_moments_μB": {"Ce": [0.68, -0.68]}, "list_of_orders": [{"order": "the ground state's order (spins opposed in none of the Ce–Ce pairs at 3.75 Å, half at 3.77 Å, half at 5.31 Å and 5/6 at 5.33 Å)", "energy_meV_per_magnetic_atom": -1.5}, {"order": "parallel spins", "energy_meV_per_magnetic_atom": 0}, {"order": "spins opposed in none of the Ce–Ce pairs at 3.75 Å, half at 3.77 Å, half at 5.31 Å and half at 5.33 Å", "energy_meV_per_magnetic_atom": 0.2}, {"order": "spins opposed in none of the Ce–Ce pairs at 3.75 Å, all at 3.77 Å, all at 5.31 Å and 1/3 at 5.33 Å", "energy_meV_per_magnetic_atom": 0.9}, {"order": "spins opposed in all of the Ce–Ce pairs at 3.75 Å, none at 3.77 Å, all at 5.31 Å and 1/3 at 5.33 Å", "energy_meV_per_magnetic_atom": 8.8}]}, "measured": ["Measurements find no magnetic order (a paramagnetic Kondo lattice; quoted by Michor et al., Journal of Alloys and Compounds, 2024)."], "ground_state": {"method": "r²SCAN", "program": "dft", "energy_above_hull_meV_per_atom": 0}, "notes_on_the_results": {"notes": ["By their coarse meshes of k-points, the list's energies can be several meV off.", "The magnetic order is undecided, since the lowest states are too close to rank with confidence. One of them has a net moment of 0.8 μB per formula unit, and the values are for another. Spins are parallel out to 3.74 Å, and opposed in half of the Ce–Ce pairs at 3.76 Å and in half at 4.54 Å. The spins form alternating (110) layers, 3.7 Å apart.", "This is the lowest state found from 12 collinear starts. The list's distances and energies, per Ce, are from rougher runs with fewer k-points, on the structure relaxed from parallel spins. With the two compared states relaxed and with the full k-points, this state lies 1.8 meV per Ce below parallel spins. The list leaves out further states, from +3.4 up."]}}